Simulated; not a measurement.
{"formula": "SrLaCuTeSe2", "space_group": "Cmcm", "property": "lattice thermal conductivity", "of": {"temperature_K": 300}, "method": {"name": "harmonic phonons by finite displacements in r²SCAN+rVV10", "program": "Our DFT code for the forces and phonopy 4.13 for the interpolation, with our own scripts for the force constants and sums", "known_error": "In our tests of r²SCAN, 11 of 136 crystals with a measured structure had an imaginary mode, and in 7 crystals whose lowest mode was at 20i to 73i cm⁻¹, VASP's lay within 9 cm⁻¹ of it."}, "notes": ["Wavevectors q are in the reciprocal axes of the conventional cell. After ≡ comes the shortest equivalent one.", "The values leave out spin–orbit coupling.", "The remaining notes are on the crystal's structure and ground state.", "r²SCAN+rVV10 puts Cu's and Ag's filled d levels too high, so such a compound's gap is typically 0.6 to 1.1 eV too narrow, and can close."], "caution": "Some of these results are doubtful; see the notes after them.", "structure": {"cell": {"a": 4.245, "b": 13.887, "c": 11.706}, "sites": [["Sr", "4c", 0, 0.2266, 0.25], ["La", "4a", 0, 0, 0], ["Cu", "4c", 0, 0.5255, 0.25], ["Te", "4c", 0, 0.9103, 0.25], ["Se", "8f", 0, 0.3655, 0.584]], "relaxed_in": "r²SCAN+rVV10", "starting_structure": "a calculated one from the Open Quantum Materials Database"}, "values": {"conductivity_W_per_m_K": null}, "ground_state": {"method": "r²SCAN+rVV10", "program": "our DFT code", "energy_above_hull_meV_per_atom": 55, "magnetic_order": "none"}, "notes_on_the_results": {"notes": ["No conductivity was calculated, since the Boltzmann equation needs every phonon to be real.", "There are imaginary modes at 1 of the 6 wavevectors that were calculated. The lowest calculated mode is 18i cm⁻¹ at the zone-boundary point q = (1, 0, 0) ≡ (0, 1, 0). It has 34% of its kinetic energy on Se, 29% on Sr and 22% on La, and moves the atoms mostly along c. Sr moves furthest. So the crystal would probably distort at 0 K, unless zero-point motion prevents it. Heat can make such a structure stable, which harmonic phonons can't show."]}, "run_times": {"this_property": ["Our DFT code, r²SCAN+rVV10 single point (12 atoms, 96 k-points): 17 s on 4 vCPUs (AMD EPYC).", "Our DFT code, r²SCAN+rVV10 single point, 55 runs: from 14 s (12 atoms, 96 k-points) to 54 s (24 atoms, 48 k-points) on 16 vCPUs, summing to 31 min.", "Our DFT code, r²SCAN DFPT permittivity and Born charges with their ground state (12 atoms, 80 k-points, further k-points of its own for the field's response): 53 s on 16 vCPUs (AMD EPYC).", "phonopy, phonon spectrum and thermal properties from given force constants (12 atoms): 3 s on 4 vCPUs (AMD EPYC).", "phonopy, phonon density of states from given force constants (12 atoms): 2 s on 4 vCPUs (AMD EPYC).", "Together these used 8.6 vCPU-hours."]}}